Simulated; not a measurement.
{"formula": "Ni6Sn2P", "space_group": "P-62m", "property": "Mössbauer parameters", "of": {"nucleus": "119Sn"}, "method": {"name": "r²SCAN", "program": "dft", "known_error": "In our tests its isomer shifts missed 27 measured ones by 0.12 mm/s on average, and its splittings were typically a quarter off, and too large for tin(II)."}, "notes": ["The parameters are for atoms at rest. Velocities are for the γ ray of 23.87 keV. The splitting has the sign of eQVzz, for the excited level's tabulated quadrupole moment Q of −132 mb (Stone, IAEA, INDC(NDS)-0833, 2021).", "The isomer shift is against CaSnO₃ or SnO₂, from the density at the nucleus by a straight line that is fitted to the measured shifts of 27 sites. How well it ranks similar crystals hasn't been tested.", "Spin–orbit coupling is left out, which can move the gradients at and beside Sn. In our tests it moved some heavy elements' by next to nothing, and Bi's in Bi₂Se₃ by over half."], "structure": {"cell": {"a": 6.438, "c": 3.278}, "sites": [["Ni", "3f", 0.2336, 0, 0], ["Ni", "3g", 0.6432, 0, 0.5], ["Sn", "2c", "1/3", "2/3", 0], ["P", "1b", 0, 0, 0.5]], "relaxed_in": "r²SCAN", "starting_structure": "a guess, made by putting other elements into another crystal's structure, and relaxing or resizing it with learned potentials"}, "values": {"sites": {"Sn": {"isomer_shift_mm_per_s": 1.54, "quadrupole_splitting_mm_per_s": -0.98, "Vzz_1e21_V_per_m2": 11.8, "asymmetry": 0, "Vzz_axis": "along c"}}}, "ground_state": {"method": "r²SCAN", "program": "dft", "energy_above_hull_meV_per_atom": 73, "magnetic_order": "none"}, "notes_on_the_results": {"notes": ["By Löwdin's projections, Sn's valence shell holds 1.46 s and 3.15 p electrons, of which the p orbital along the axis of Vzz holds 0.96 electrons, and the two across it 1.09 each on average. These counts move charge from anions to cations, so they compare only between sites with like neighbours, and to about 0.03 electron. In our tests an imbalance of under 0.2 electron followed the gradient poorly. In a few test crystals an s electron was worth about +3.6 mm/s of shift, and a p electron −0.4."]}, "run_times": {"this_property": ["r²SCAN single point with electric field gradients (9 atoms, 4,225 k-points): 17 s on 16 vCPUs (AMD EPYC).", "r²SCAN single point with electric field gradients (9 atoms, 1,900 k-points): 1.8 min on 4 vCPUs (Intel Xeon).", "r²SCAN single point (9 atoms, 960 k-points): 92 s on 4 vCPUs (Intel Xeon).", "Together these used 18 vCPU-minutes."]}}